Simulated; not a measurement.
{"formula": "SbS2", "space_group": "C2/m", "property": "orbital make-up of the electronic states", "method": {"name": "r²SCAN+rVV10, with Löwdin's projections of the states", "program": "our DFT code", "known_error": "In our tests on 61 crystals, our DFT code and VASP agreed within 0.05 eV on a centre and 1 point on a share nine times in ten, but another choice of orbitals often changes a share by 10 to 60% of itself, and typically moves a centre by 0.1 eV, or by 0.3 for an early metal's d and 0.7 for a metal's p."}, "notes": ["Our DFT code projects the states on free atoms' orbitals, made orthogonal by Löwdin's method, and our own script averages over energy, so counts and shares are approximate.", "A shell's centre is the mean energy of the middle 80% of its filled states, over all its element's atoms, and its marks are the means around their 10% and 90% points. Its count includes its share of the bonds, so a formally empty shell has one too.", "Energies are from the valence-band top, and states are counted down to −17 eV. A shell may have gaps between its marks, so its centre is a mean and needn't be a level. Weight in a distant band can pull a mark far out, and the centre too.", "The shares of the highest filled and the lowest empty state are means over any states that are degenerate with them. Those within 0.3 eV can differ, since a flatter band nearby can outweigh that state.", "The rest of the states lies in shells that aren't named, such as most elements' outer s, or in no orbital, as between the atoms.", "These states are calculated without spin–orbit coupling, which would split Sb 5p.", "The remaining notes are on the crystal's structure and ground state.", "The gap in r²SCAN+rVV10 is typically 20 to 30% too narrow, by our tests."], "structure": {"cell": {"a": 15.302, "b": 3.91, "c": 11.586, "beta": 124.03}, "sites": [["Sb", "4i", 0.1174, 0, 0.4148], ["Sb", "4i", 0.1868, 0, 0.0783], ["S", "4i", 0.168, 0, 0.8527], ["S", "4i", 0.2874, 0, 0.6442], ["S", "4i", 0.4187, 0, 0.4486], ["S", "4i", 0.4686, 0, 0.0597]], "relaxed_in": "r²SCAN+rVV10", "starting_structure": "a calculated one from the Open Quantum Materials Database"}, "values": {"filled_shells": {"Sb 5s": {"electrons_per_atom": 1.9, "centre_eV": -8.35, "lower_mark_eV": -13.3, "upper_mark_eV": -1.7}, "Sb 5p": {"electrons_per_atom": 2.4, "centre_eV": null, "lower_mark_eV": null, "upper_mark_eV": -1.6}, "S 3p": {"electrons_per_atom": 4.4, "centre_eV": -3.26, "lower_mark_eV": -7.1, "upper_mark_eV": -0.9}}, "shares_within_0.3_eV_of_the_valence_band_top_percent": {"S 3p": 80, "Sb 5s": 9, "Sb 5p": 7, "the rest": 3}, "shares_within_0.3_eV_of_the_conduction_band_bottom_percent": {"Sb 5p": 57, "S 3p": 25, "Sb 5s": 3, "the rest": 16}, "shares_of_the_highest_filled_state_percent": {"S 3p": 86, "Sb 5s": 9, "Sb 5p": 4, "the rest": 2}, "shares_of_the_lowest_empty_state_percent": {"Sb 5p": 56, "S 3p": 23, "Sb 5s": 4, "the rest": 17}}, "ground_state": {"method": "r²SCAN+rVV10", "program": "our DFT code", "energy_above_hull_meV_per_atom": 7, "magnetic_order": "none"}, "notes_on_the_results": {"notes": ["Part of Sb 5p lies far down, among the s bands, which pull its lower mark down to −12.3 eV, and can pull its centre too, which comes out at −4.60 eV, so neither is given as a value."]}, "run_times": {"this_property": ["Our DFT code, r²SCAN+rVV10 single point with density of states (12 atoms, 7×7×7 k-mesh, 15×15×15 k-mesh for the density of states): 81 s on 16 vCPUs (AMD EPYC)."]}}